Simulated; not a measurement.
{"formula": "V2O5", "space_group": "Pnma", "property": "band gap under pressure", "method": {"name": "r²SCAN, from cells of slightly less and more volume with the shape and atoms relaxed, at 0 K", "program": "dft", "known_error": "In our tests of r²SCAN on nine mostly stiff crystals without moments, the gap's dE/d ln V was on average 1.0 eV from the measured one and its dE/dP 7 meV per GPa, though a soft crystal's error per GPa can be many times that."}, "notes": ["The remaining notes are on the crystal's structure and ground state.", "A crystal with this formula and space group has been made, but this one began from another, predicted structure, and needn't have the same arrangement of atoms.", "The gap in r²SCAN is typically 20 to 30% too narrow, by our tests."], "caution": "Some of these results are doubtful; see the notes after them.", "structure": {"cell": {"a": 7.952, "b": 6.455, "c": 7.514}, "sites": [["V", "4c", 0.1193, 0.25, 0.1185], ["V", "4c", 0.3257, 0.25, 0.7349], ["O", "4c", 0.1394, 0.25, 0.6637], ["O", "4c", 0.2889, 0.25, 0.9782], ["O", "4c", 0.4464, 0.25, 0.5112], ["O", "8d", 0.1229, 0.0314, 0.2475]], "relaxed_in": "r²SCAN", "starting_structure": "a calculated one from the Materials Project"}, "values": {"gap_slope_with_pressure_meV_per_GPa": -17.9, "gap_slope_with_log_volume_eV": 0.36, "least_direct_gap_slope_with_log_volume_eV": -0.13, "hydrostatic_bulk_modulus_GPa": 20.2}, "measured": ["Measured on V2O5 (Pmmn): bulk modulus 50 GPa."], "ground_state": {"method": "r²SCAN", "program": "dft", "energy_above_hull_meV_per_atom": 19, "band_gap_eV": 1.97, "magnetic_order": "none"}, "notes_on_the_results": {"notes": ["With 2% less and more volume (steps of 0.02 in ln V), and the shape and atoms relaxed, the pressure changes by +0.44 and −0.37 GPa, which is a bulk modulus of 20.2 GPa. Each 1% of volume changes a by 0.52%, b by −0.02% and c by 0.50%.", "The r²SCAN gap changes by −7 meV when squeezed and by +8 meV when stretched, so dE/d ln V is 0.36 eV and dE/dP is −17.9 meV per GPa.", "The least direct gap changes by +4 meV when squeezed and by −1 meV when stretched, so its dE/d ln V is −0.13 eV and its dE/dP is 6.7 meV per GPa. The two sides differ, so that slope is rough.", "A slope of under 1 eV in the volume is within the method's error, so even its sign is unsure.", "The remaining notes are on the crystal's structure and ground state.", "The crystal lies 19 meV per atom above another structure of this formula, one from our own calculations in space group P4/n.", "Another structure of this formula, a measured one (COD 2020756) in space group Pmmn, lies 7 meV per atom below the crystal."]}, "run_times": {"this_property": ["r²SCAN relaxation in a fixed cell, 8 runs (28 atoms, 120 k-points): from 12 s (2 steps) to 75 s (6 steps) on 16 vCPUs, summing to 5.7 min.", "r²SCAN single point with band energies, 3 runs (28 atoms): from 13 s (24 k-points, bands at 34 k-points) to 25 s (36 k-points, bands at 50 k-points) on 16 vCPUs (Intel Xeon), summing to 55 s.", "Together these used 1.8 vCPU-hours."]}}